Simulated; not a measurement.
{"formula": "KTaS5", "space_group": "P2_1/c", "property": "point defect", "of": {"defect": "interstitial H"}, "method": {"name": "HSE06 supercell at one k-point, with the atoms held where r²SCAN left them after a search in PBEsol, and corrected for its size", "program": "VASP 6.6.1, with our DFT code for the band gap and the permittivities, and pydefect 0.10.1 for the correction"}, "notes": ["Charges from +1 to −1 were calculated, in a supercell of 112 atoms whose images lie 12.9 Å apart. There, at one mean-value k-point, away from Γ, VASP relaxed eleven defect structures with PBEsol, and then, with r²SCAN, the best at each charge that the defect held. A relaxation stops, often at its first step in the second functional, once it is predicted to gain under 4 meV more in the first or 8 meV in the second, and that gain is counted. One that runs out of steps may have up to 50 meV left. The size correction (after Kumagai and Oba) uses a static permittivity taken as 6.7 to 13.0 by axis. In our DFT code's perturbation theory with r²SCAN a polar vibration is too near zero in frequency to fix the permittivity, and that vibration is taken as real and very soft.", "VASP then ran HSE06 on four of the defect's structures and on the perfect cell, with the atoms held. Those are the states that were stable in r²SCAN or might become so, and the hybrid hasn't tested any other charge. The valence-band top is the perfect cell's highest level, moved by r²SCAN's step from its k-point to the true top, and the gap of 2.4 eV is HSE06's by our DFT code. These values leave out spin–orbit coupling, which hardly changes the ground state's gap.", "Only its likeliest places were calculated, so a lower one may have been missed. Only the nearest neighbours are listed, so longer bonds may be left out.", "The remaining notes are on the crystal's structure and ground state.", "The gap in r²SCAN is typically 20 to 30% too narrow, by our tests."], "caution": "Some of these results are doubtful; see the notes after them.", "values": {"host_band_gap_eV": 2.42, "stable_charges": [1, -1], "transition_levels": [{"charges": "+1/-1", "above_valence_band_eV": 1.15, "below_conduction_band_eV": 1.28}]}, "structure": {"cell": {"a": 15.388, "b": 6.466, "c": 15.615, "beta": 120.47}, "sites": [["K", "4e", 0.1493, 0.1392, 0.0852], ["K", "4e", 0.3496, 0.6371, 0.9323], ["Ta", "4e", 0.0362, 0.0659, 0.7444], ["Ta", "4e", 0.4649, 0.5815, 0.7084], ["S", "4e", 0.0402, 0.6508, 0.3775], ["S", "4e", 0.0572, 0.5966, 0.1094], ["S", "4e", 0.1112, 0.7308, 0.7378], ["S", "4e", 0.1237, 0.1622, 0.3751], ["S", "4e", 0.2046, 0.2167, 0.8128], ["S", "4e", 0.297, 0.7385, 0.6056], ["S", "4e", 0.3754, 0.6464, 0.2496], ["S", "4e", 0.3885, 0.2471, 0.6263], ["S", "4e", 0.4453, 0.083, 0.0538], ["S", "4e", 0.4594, 0.1342, 0.3372]], "relaxed_in": "r²SCAN", "starting_structure": "a measured one from the Crystallography Open Database"}, "ground_state": {"method": "r²SCAN", "program": "our DFT code", "energy_above_hull_meV_per_atom": 0, "magnetic_order": "none"}, "notes_on_the_results": {"notes": ["As the Fermi level rises through the gap, the defect's charge goes from +1 to −1. (+1/−1) lies 1.15 eV above the valence-band top and 1.28 eV below the conduction-band bottom. It takes more than one electron at once (negative U), and there the charge 0 lies 0.20 eV higher.", "Counting from the valence-band top, the study from r²SCAN's energies, in the same gap, has (+1/−1) at 1.09 eV.", "At a charge of +1, it has 1 S at 1.38 Å. At a charge of −1, it has 1 S at 1.35 Å, and one S atom has moved 0.7 Å towards it.", "HSE06 often makes so wide a gap too narrow, by a few tenths of an eV or, in the widest, by over 2 eV, so levels may lie further from one edge or both than is given, and one just inside the true gap may be missed."], "on_the_method": {"known_error": "This sort of defect wasn't checked systematically, but donors' levels deeper than 0.1 eV were 0.3 eV from measured ones on average, and anion vacancies' 0.5 eV."}}, "run_times": {"this_property": ["Our DFT code, r²SCAN single point (56 atoms, 12 k-points): 2.0 min on 16 vCPUs (Intel Xeon).", "Our DFT code, HSE06 single point with band energies (56 atoms, 9 k-points, bands at 3 k-points): 20 min on 32 vCPUs (Intel Xeon).", "Our DFT code, r²SCAN single point with band energies (56 atoms, 20 k-points, bands at 4 k-points): 38 s on 16 vCPUs (Intel Xeon).", "Our DFT code, r²SCAN DFPT Γ-point phonons, permittivity and Born charges with their ground state (56 atoms, 15 k-points, further k-points of its own for the field's response): 9.4 min on 16 vCPUs (Intel Xeon).", "pydefect, finite-size charge corrections, 26 runs: 2 to 6 s each on 4 vCPUs, summing to 83 s.", "Its runs, timed or not, include those on the perfect crystal, and the semilocal search for the defect's structures."]}}